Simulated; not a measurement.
{"formula": "Ba3Lu2Zn5O11", "space_group": "F-43m", "property": "orbital make-up of the electronic states", "method": {"name": "r²SCAN, with Löwdin's projections of the states", "program": "our DFT code", "known_error": "In our tests on 61 crystals, our DFT code and VASP agreed within 0.05 eV on a centre and 1 point on a share nine times in ten, but another choice of orbitals often changes a share by 10 to 60% of itself, and typically moves a centre by 0.1 eV, or by 0.3 for an early metal's d and 0.7 for a metal's p."}, "notes": ["Our DFT code projects the states on free atoms' orbitals, made orthogonal by Löwdin's method, and our own script averages over energy, so counts and shares are approximate.", "A shell's centre is the mean energy of the middle 80% of its filled states, over all its element's atoms, and its marks are the means around their 10% and 90% points. Its count includes its share of the bonds, so a formally empty shell has one too.", "What a shell has below the lowest energy that is counted, as in the 2s bands of N, O and F, is left out, so its count can be short.", "In our tests against measurement (in arXiv:1505.05245 and arXiv:2007.11150), r²SCAN put the d states of Zn and Cd 1.6 to 3.2 eV too high.", "Energies are from the valence-band top, and states are counted down to −12 eV, or −17 for Ba 5p and Zn 3d. A shell may have gaps between its marks, so its centre is a mean and needn't be a level. Weight in a distant band can pull a mark far out, and the centre too.", "The shares of the highest filled and the lowest empty state are means over any states that are degenerate with them. Those within 0.3 eV can differ, since a flatter band nearby can outweigh that state.", "The empty d shell of Ba is projected on for the shares, and not for the counts.", "The d shells of Ba and Lu are wide enough to take in part of the neighbours' states, so their weight in the filled states can be too high.", "r²SCAN puts Lu's filled 4f levels too high, so their centre is too shallow, and their share of the highest filled states can be too high.", "These states are calculated without spin–orbit coupling, which would split Ba 5p and Lu 4f.", "The remaining notes are on the crystal's structure and ground state.", "The gap in r²SCAN is typically 20 to 30% too narrow, by our tests."], "caution": "Some of these results are doubtful; see the notes after them.", "values": {"filled_shells": {"Ba 5p": {"electrons_per_atom": 5.9, "centre_eV": -11.65, "lower_mark_eV": -12.0, "upper_mark_eV": -11.1}, "Lu 5d": {"electrons_per_atom": 1.3, "centre_eV": -2.6, "lower_mark_eV": -5.4, "upper_mark_eV": -1.1}, "Lu 4f": {"electrons_per_atom": 14.0, "centre_eV": -1.67, "lower_mark_eV": -2.1, "upper_mark_eV": -1.0}, "Zn 3d": {"electrons_per_atom": 9.9, "centre_eV": -4.76, "lower_mark_eV": -5.6, "upper_mark_eV": -2.2}, "O 2p": {"electrons_per_atom": 5.3, "centre_eV": -2.27, "lower_mark_eV": -5.2, "upper_mark_eV": -0.7}}, "shares_within_0.3_eV_of_the_valence_band_top_percent": {"O 2p": 72, "Lu 4f": 15, "Zn 3d": 9, "Lu 5d": 1, "the rest": 2}, "shares_within_0.3_eV_of_the_conduction_band_bottom_percent": {"O 2p": 14, "Ba 5d": 3, "the rest": 83}, "shares_of_the_highest_filled_state_percent": {"O 2p": 74, "Lu 4f": 13, "Zn 3d": 11, "the rest": 2}, "shares_of_the_lowest_empty_state_percent": {"O 2p": 10, "Ba 5d": 2, "the rest": 88}}, "structure": {"cell": {"a": 13.452}, "sites": [["Ba", "24f", 0.2057, 0, 0], ["Lu", "16e", 0.3362, 0.3362, 0.3362], ["Zn", "16e", 0.5835, 0.5835, 0.5835], ["Zn", "24g", 0.5833, 0.25, 0.25], ["O", "4a", 0, 0, 0], ["O", "4b", 0.5, 0.5, 0.5], ["O", "16e", 0.169, 0.169, 0.169], ["O", "16e", 0.8416, 0.8416, 0.8416], ["O", "48h", 0.1659, 0.1659, 0.4996]], "relaxed_in": "r²SCAN", "starting_structure": "a measured one from the Crystallography Open Database"}, "ground_state": {"method": "r²SCAN", "program": "our DFT code", "energy_above_hull_meV_per_atom": 0, "magnetic_order": "none"}, "notes_on_the_results": {"notes": ["The highest energy at which Ba 5p holds most of the states is −11.31 eV, and the next band begins 5.25 eV above that.", "The rest of the states lies in shells that aren't named, such as most elements' outer s, or in no orbital, as between the atoms. At the conduction-band bottom it is so large that the named shells are a poor description. Most metals' empty p shells aren't projected on, so their neighbours' counts and shares take in part of that weight."]}, "run_times": {"this_property": ["Our DFT code, r²SCAN single point with density of states, 2 runs (42 atoms, 4×4×4 k-mesh, 7×7×7 k-mesh for the density of states): 94 s to 2.0 min each on 16 vCPUs (AMD EPYC).", "Of these, the runs added for the analysis of the shells (methods run: r²SCAN) used 31 vCPU-minutes.", "Of these, the runs added for the analysis of the band edges (methods run: r²SCAN) used 25 vCPU-minutes.", "A calculation may also rest on runs that weren't added for it."]}}